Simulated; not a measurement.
{"formula": "MnInF3", "space_group": "P-1", "property": "altermagnetism and spin splitting", "method": {"name": "r²SCAN+U+rVV10 (U = 1.7 eV on Mn)", "program": "dft", "known_error": "Its classing of a given order agreed with a second analysis for all 137 antiferromagnets in our tests, so it is as sure as the calculated order and structure."}, "notes": ["The remaining notes are on the crystal's structure and ground state.", "In our tests on five chlorides and bromides, the gap in r²SCAN with a U was up to 1.5 eV too narrow. We have tested no fluoride, whose gap may be several eV too narrow.", "r²SCAN+U+rVV10 can choose the wrong magnetic order, or give one to a crystal that really has none."], "caution": "The crystal's structure or ground state is in some doubt; see the notes after the results.", "values": {"is_altermagnet": false, "largest_spin_moment_within_a_sphere_μB": 4.22}, "structure": {"cell": {"a": 4.272, "b": 5.878, "c": 6.909, "alpha": 98.72, "beta": 92.99, "gamma": 109.55}, "sites": [["Mn", "2i", 0.1203, 0.2687, 0.4209], ["In", "2i", 0.3852, 0.7628, 0.1047], ["F", "2i", 0.0489, 0.893, 0.3295], ["F", "2i", 0.0711, 0.3636, 0.146], ["F", "2i", 0.3416, 0.6496, 0.554]], "relaxed_in": "r²SCAN+U+rVV10 (U = 1.7 eV on Mn)", "starting_structure": "a calculated one from the Alexandria database"}, "ground_state": {"method": "r²SCAN+U+rVV10", "program": "dft", "energy_above_hull_meV_per_atom": 88, "magnetic_order": "antiferromagnetic"}, "notes_on_the_results": {"notes": ["In the calculated order, spins are parallel out to 3.35 Å, and opposed in all of the Mn–Mn pairs at 3.45 Å and in all at 4.27 Å. The real crystal's pattern can be another.", "It isn't an altermagnet, since a translation takes one spin's atoms to the other's, which makes the two spins' bands the same at every k-point. None of the orders that were searched is one.", "The remaining notes are on the crystal's structure and ground state.", "The crystal's relaxation began in space group C2/m with 10 atoms in the primitive cell, and didn't keep that symmetry.", "Another structure of this formula, one from the Materials Project in space group R3m, lies 33 meV per atom below the crystal."]}}